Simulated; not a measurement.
{"formula": "Sr(OH)2·H2O", "space_group": "Pmc2_1", "property": "infrared spectrum", "method": {"name": "r²SCAN+rVV10, from the harmonic vibrations at Γ and the Born charges, with the response to a field in r²SCAN", "program": "dft", "known_error": "In our tests of r²SCAN on 200 measured infrared and Raman lines of 41 crystals, half of the frequencies were within 1.6% and nine in ten within 7%, soft ones worst, but no intensity was compared with a measurement."}, "notes": ["By symmetry, the optical modes are 9A2, seen in Raman spectra alone; and 14A1 + 8B1 + 14B2, seen in both Raman and infrared spectra.", "Only a few kinds of bond are examined in naming a mode's motion, so it may also stretch others.", "The lines are at their harmonic, transverse frequencies. Stability away from Γ wasn't calculated. Intensities are areas, averaged over directions and for a mole of the formula as it's written. A relative one has the largest as 100, and is null where symmetry forbids the line. Brackets give the direction of the field that is absorbed. Only the main shares of the kinetic energy are given.", "Harmonic stretches of bonds to H lie several per cent above the real ones.", "The remaining notes are on the crystal's structure and ground state.", "The gap in r²SCAN+rVV10 is typically 20 to 30% too narrow, by our tests."], "caution": "The crystal's structure or ground state is in some doubt; see the notes after the results.", "structure": {"cell": {"a": 3.646, "b": 6.117, "c": 6.578}, "sites": [["Sr", "2a", 0, 0.1317, 0], ["O", "2a", 0, 0.2837, 0.3767], ["O", "2b", 0.5, 0.0632, 0.7162], ["O", "2b", 0.5, 0.4426, 0.011], ["H", "2b", 0.5, 0.2029, 0.648], ["H", "2b", 0.5, 0.4696, 0.1556], ["H", "4c", 0.2091, 0.3766, 0.4245]], "relaxed_in": "r²SCAN+rVV10", "starting_structure": "a calculated one from the Materials Project"}, "values": {"infrared_active_lines": 36, "strongest_line_cm-1": 2875, "its_intensity_km_per_mol": 2401, "total_intensity_km_per_mol": 6380, "highest_polar_longitudinal_frequency_cm-1": 3778, "lines": [{"frequency_cm-1": 99, "symmetry": "A2", "relative_intensity": null, "raman_active": true, "kinetic_energy": "Sr 91%"}, {"frequency_cm-1": 108, "symmetry": "A1 (∥ c)", "relative_intensity": 0, "raman_active": true, "kinetic_energy": "Sr 78%, O 19%"}, {"frequency_cm-1": 135, "symmetry": "B2 (∥ b)", "relative_intensity": 0, "raman_active": true, "kinetic_energy": "O 80%, Sr 17%"}, {"frequency_cm-1": 164, "symmetry": "B1 (∥ a)", "relative_intensity": 3, "raman_active": true, "kinetic_energy": "O 67%, Sr 27%"}, {"frequency_cm-1": 168, "symmetry": "A1 (∥ c)", "relative_intensity": 3, "raman_active": true, "kinetic_energy": "O 65%, Sr 27%"}, {"frequency_cm-1": 173, "symmetry": "A2", "relative_intensity": null, "raman_active": true, "kinetic_energy": "O 82%", "motion": "shifts H₂O groups"}, {"frequency_cm-1": 177, "symmetry": "B2 (∥ b)", "relative_intensity": 0, "raman_active": true, "kinetic_energy": "Sr 78%, O 20%"}, {"frequency_cm-1": 204, "symmetry": "A1 (∥ c)", "relative_intensity": 0, "raman_active": true, "kinetic_energy": "O 95%", "motion": "shifts OH groups"}, {"frequency_cm-1": 213, "symmetry": "A1 (∥ c)", "relative_intensity": 0, "raman_active": true, "kinetic_energy": "O 78%, Sr 17%"}, {"frequency_cm-1": 218, "symmetry": "B2 (∥ b)", "relative_intensity": 0, "raman_active": true, "kinetic_energy": "O 87%", "motion": "shifts H₂O groups"}, {"frequency_cm-1": 224, "symmetry": "B2 (∥ b)", "relative_intensity": 8, "raman_active": true, "kinetic_energy": "O 69%, Sr 29%", "motion": "shifts OH groups"}, {"frequency_cm-1": 235, "symmetry": "B1 (∥ a)", "relative_intensity": 4, "raman_active": true, "kinetic_energy": "O 89%", "motion": "shifts OH groups"}, {"frequency_cm-1": 238, "symmetry": "A2", "relative_intensity": null, "raman_active": true, "kinetic_energy": "O 97%", "motion": "shifts OH groups"}, {"frequency_cm-1": 263, "symmetry": "A1 (∥ c)", "relative_intensity": 3, "raman_active": true, "kinetic_energy": "O 89%", "motion": "shifts OH groups"}, {"frequency_cm-1": 270, "symmetry": "A2", "relative_intensity": null, "raman_active": true, "kinetic_energy": "O 93%", "motion": "shifts OH groups"}, {"frequency_cm-1": 277, "symmetry": "A1 (∥ c)", "relative_intensity": 1, "raman_active": true, "kinetic_energy": "O 91%", "motion": "shifts OH groups"}, {"frequency_cm-1": 287, "symmetry": "B1 (∥ a)", "relative_intensity": 7, "raman_active": true, "kinetic_energy": "O 89%"}, {"frequency_cm-1": 295, "symmetry": "B2 (∥ b)", "relative_intensity": 0, "raman_active": true, "kinetic_energy": "O 89%", "motion": "shifts OH groups"}, {"frequency_cm-1": 327, "symmetry": "B2 (∥ b)", "relative_intensity": 0, "raman_active": true, "kinetic_energy": "O 87%", "motion": "shifts OH groups"}, {"frequency_cm-1": 388, "symmetry": "A1 (∥ c)", "relative_intensity": 0, "raman_active": true, "kinetic_energy": "O 93%"}, {"frequency_cm-1": 418, "symmetry": "B2 (∥ b)", "relative_intensity": 0, "raman_active": true, "kinetic_energy": "O 90%", "motion": "shifts OH groups"}, {"frequency_cm-1": 429, "symmetry": "A2", "relative_intensity": null, "raman_active": true, "kinetic_energy": "H 97%", "motion": "turns OH groups"}, {"frequency_cm-1": 505, "symmetry": "B1 (∥ a)", "relative_intensity": 2, "raman_active": true, "kinetic_energy": "H 95%", "motion": "turns OH groups"}, {"frequency_cm-1": 556, "symmetry": "A1 (∥ c)", "relative_intensity": 8, "raman_active": true, "kinetic_energy": "H 94%", "motion": "turns OH groups"}, {"frequency_cm-1": 573, "symmetry": "A2", "relative_intensity": null, "raman_active": true, "kinetic_energy": "H 97%", "motion": "turns OH groups"}, {"frequency_cm-1": 593, "symmetry": "B1 (∥ a)", "relative_intensity": 10, "raman_active": true, "kinetic_energy": "H 97%", "motion": "turns OH groups"}, {"frequency_cm-1": 609, "symmetry": "B2 (∥ b)", "relative_intensity": 4, "raman_active": true, "kinetic_energy": "H 85%", "motion": "turns OH groups"}, {"frequency_cm-1": 727, "symmetry": "B2 (∥ b)", "relative_intensity": 2, "raman_active": true, "kinetic_energy": "H 97%", "motion": "turns OH groups"}, {"frequency_cm-1": 728, "symmetry": "B1 (∥ a)", "relative_intensity": 2, "raman_active": true, "kinetic_energy": "H 96%", "motion": "turns H₂O groups"}, {"frequency_cm-1": 742, "symmetry": "A2", "relative_intensity": null, "raman_active": true, "kinetic_energy": "H 96%", "motion": "turns H₂O groups"}, {"frequency_cm-1": 759, "symmetry": "A1 (∥ c)", "relative_intensity": 0, "raman_active": true, "kinetic_energy": "H 96%", "motion": "turns OH groups"}, {"frequency_cm-1": 939, "symmetry": "B1 (∥ a)", "relative_intensity": 0, "raman_active": true, "kinetic_energy": "H 100%", "motion": "turns H₂O groups"}, {"frequency_cm-1": 1028, "symmetry": "A2", "relative_intensity": null, "raman_active": true, "kinetic_energy": "H 99%", "motion": "turns H₂O groups"}, {"frequency_cm-1": 1117, "symmetry": "B2 (∥ b)", "relative_intensity": 5, "raman_active": true, "kinetic_energy": "H 95%", "motion": "turns H₂O groups"}, {"frequency_cm-1": 1129, "symmetry": "A1 (∥ c)", "relative_intensity": 5, "raman_active": true, "kinetic_energy": "H 95%", "motion": "turns H₂O groups"}, {"frequency_cm-1": 1751, "symmetry": "A1 (∥ c)", "relative_intensity": 3, "raman_active": true, "kinetic_energy": "H 94%", "motion": "bends H₂O groups"}, {"frequency_cm-1": 1757, "symmetry": "B2 (∥ b)", "relative_intensity": 8, "raman_active": true, "kinetic_energy": "H 94%", "motion": "bends H₂O groups"}, {"frequency_cm-1": 2875, "symmetry": "A2", "relative_intensity": null, "raman_active": true, "kinetic_energy": "H 91%", "motion": "stretches O–H antisymmetrically"}, {"frequency_cm-1": 2875, "symmetry": "B1 (∥ a)", "relative_intensity": 100, "raman_active": true, "kinetic_energy": "H 91%", "motion": "stretches O–H antisymmetrically"}, {"frequency_cm-1": 3093, "symmetry": "A1 (∥ c)", "relative_intensity": 19, "raman_active": true, "kinetic_energy": "H 96%", "motion": "stretches O–H symmetrically"}, {"frequency_cm-1": 3119, "symmetry": "B2 (∥ b)", "relative_intensity": 56, "raman_active": true, "kinetic_energy": "H 96%", "motion": "stretches O–H symmetrically"}, {"frequency_cm-1": 3757, "symmetry": "A1 (∥ c)", "relative_intensity": 2, "raman_active": true, "kinetic_energy": "H 94%", "motion": "stretches O–H"}, {"frequency_cm-1": 3761, "symmetry": "B2 (∥ b)", "relative_intensity": 2, "raman_active": true, "kinetic_energy": "H 94%", "motion": "stretches O–H"}, {"frequency_cm-1": 3768, "symmetry": "A1 (∥ c)", "relative_intensity": 2, "raman_active": true, "kinetic_energy": "H 94%", "motion": "stretches O–H"}, {"frequency_cm-1": 3775, "symmetry": "B2 (∥ b)", "relative_intensity": 3, "raman_active": true, "kinetic_energy": "H 94%", "motion": "stretches O–H"}]}, "ground_state": {"method": "r²SCAN+rVV10", "program": "dft", "energy_above_hull_meV_per_atom": 0, "magnetic_order": "none"}, "notes_on_the_results": {"notes": ["The Born charges, as means over directions and each element's atoms, are 2.36 for Sr, −1.45 for O and 0.49 for H. A line's dipole needn't follow from the mean Born charges, since their principal values run from −1.83 to −0.97 for O and from 0.24 to 1.46 for H.", "The remaining notes are on the crystal's structure and ground state.", "Learned potentials relaxed some other structures of this formula and put them higher, and DFT didn't calculate them, so one may still be lower."]}, "run_times": {"this_property": ["r²SCAN+rVV10 finite-difference Γ-point phonons with their ground state (16 atoms, 60 k-points): 45 s on 16 vCPUs (AMD EPYC).", "r²SCAN DFPT permittivity and Born charges with their ground state (16 atoms, 60 k-points, further k-points of its own for the field's response): 9 s on 16 vCPUs (AMD EPYC).", "Together these used 14 vCPU-minutes."]}}